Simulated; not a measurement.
{"formula": "K3Tl3CoO8", "space_group": "R-3m", "property": "effective masses", "method": {"name": "r²SCAN without spin–orbit coupling or phonons, as the bare bands' conductivity masses, averaged over each edge's carriers at 300 K", "program": "The DFT code and BoltzTraP2 26.3.1", "known_error": "We have no test on magnets, whose masses depend strongly on the functional."}, "notes": ["A carrier's mass is the harmonic mean over directions.", "The distance to the next band is the least at one k-point, among the states within 0.1 eV of the edge.", "A density-of-states mass is that of one band with both spins which would hold as many carriers.", "Spin–orbit coupling on its heavy atoms can change the masses markedly.", "The moments are held in their order, which a real crystal may have lost at 300 K. Another order, even of nearly the same energy, can halve or double a heavy mass.", "Coordinates of k are in the reciprocal axes of the conventional cell.", "The remaining notes are on the crystal's structure and ground state.", "r²SCAN can choose the wrong magnetic order, or give one to a crystal that really has none."], "caution": "Some of these results are doubtful; see the notes after them.", "structure": {"cell": {"a": 6.611, "c": 18.528}, "sites": [["K", "9d", 0.5, 0, 0.5], ["Tl", "9e", 0.5, 0, 0], ["Co", "3a", 0, 0, 0], ["O", "6c", 0, 0, 0.2678], ["O", "18h", 0.141, 0.859, 0.0566]], "relaxed_in": "r²SCAN", "starting_structure": "a calculated one from the Alexandria database"}, "values": {"electron_mass_mₑ": 0.75, "electron_masses_by_direction_mₑ": {"in the ab plane": 0.56, "along c": 2.3}, "electron_density_of_states_mass_mₑ": 0.5, "effective_density_of_conduction_states_at_300_K_per_cm3": 9e+18, "conduction_bottom_at": "Γ", "distance_to_the_next_conduction_band_of_its_spin_eV": 1.38, "distance_to_the_conduction_bottom_of_the_other_spin_eV": 0.98, "hole_mass_mₑ": 2.6, "hole_masses_by_direction_mₑ": {"in the ab plane": 1.9, "along c": 9.9}, "hole_density_of_states_mass_mₑ": 2.7, "effective_density_of_valence_states_at_300_K_per_cm3": 1.1e+20, "valence_top_at": "zone-boundary point k = (0, 0, 1.5)", "distance_to_the_next_valence_band_of_its_spin_eV": 0.0, "distance_to_the_valence_top_of_the_other_spin_eV": 0.21}, "ground_state": {"method": "r²SCAN", "program": "dft", "energy_above_hull_meV_per_atom": 71, "magnetic_order": "ferromagnetic", "kind_of_order_is_decided_in_this_method": false}, "notes_on_the_results": {"notes": ["Two bands of one spin meet at the valence top, to within 5 meV.", "HSE06 puts the valence top in the other spin, so the holes' masses may differ from these.", "The gap of these bands, 0.35 eV, is well under HSE06's, 1.78, but HSE06 can overstate the gaps of such compounds, so either may be the nearer.", "The real crystal may be a metal, without these band edges.", "The remaining notes are on the crystal's structure and ground state.", "The magnetic order is undecided, since the lowest states are too close to rank with confidence.", "The gap depends on the order: in r²SCAN and on the same k-points, another state, with opposed spins and no net moment, has a gap that is 0.13 eV wider.", "Without a U, the gap in r²SCAN of a compound with moments on an open d shell can be several times too narrow."]}, "run_times": {"this_property": ["r²SCAN single point with band energies, 5 runs (15 atoms, 196 k-points, spin-polarised): from 17 s (bands at 32 k-points) to 66 s (bands at 155 k-points) on 16 vCPUs, summing to 3.0 min.", "BoltzTraP2, band interpolation and Boltzmann transport (15 atoms, 11 bands, 265 irreducible k-points): 7 s on 4 vCPUs (Intel Xeon).", "Together these used 48 vCPU-minutes."]}}